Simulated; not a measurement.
{"formula": "RbIrS2", "space_group": "R-3m", "property": "spin–orbit splittings at the band edges", "method": {"name": "r²SCAN with spin–orbit coupling", "program": "dft", "known_error": "In our tests on 11 semiconductors with no atom heavier than tellurium, r²SCAN's split-off energies were typically 5% under the measured ones (in Carrier and Wei, arXiv:cond-mat/0403409), while its gaps are usually too narrow, and its spin splittings have had only one test against measurement (Sakano et al., arXiv:1205.3005)."}, "notes": ["The bands, and so the gap, were made self-consistent with spin–orbit coupling, with no atom moved.", "The crystal has an inversion, which with time reversal keeps every level twofold, so no band's spins are split.", "Coordinates of k are in the reciprocal axes of the conventional cell.", "The remaining notes are on the crystal's structure and ground state.", "The gap in r²SCAN is typically 20 to 30% too narrow, by our tests."], "values": {"r²SCAN_gap_without_the_coupling_eV": 1.49, "r²SCAN_gap_with_the_coupling_eV": 1.5, "valence_top_at": "near k = (0.16, 0, 1.23)", "conduction_bottom_at": "near k = (0.25, 0, 0.75)", "valence_spin_splitting_meV": 0, "valence_spin_splitting_coefficient_α_eV_Å": 0, "conduction_spin_splitting_meV": 0, "conduction_spin_splitting_coefficient_α_eV_Å": 0}, "structure": {"cell": {"a": 3.729, "c": 21.002}, "sites": [["Rb", "3a", 0, 0, 0], ["Ir", "3b", 0, 0, 0.5], ["S", "6c", 0, 0, 0.2193]], "relaxed_in": "r²SCAN", "starting_structure": "a calculated one from the Open Quantum Materials Database"}, "ground_state": {"method": "r²SCAN", "program": "dft", "energy_above_hull_meV_per_atom": 0, "magnetic_order": "none"}, "notes_on_the_results": {"notes": ["Without the coupling, neither edge is a threefold level that lies clear of the other bands, so no split-off energy is given."]}, "run_times": {"this_property": ["r²SCAN+SOC single point with band energies (4 atoms, 108 k-points, with a search for the band edges over many further k-points): 4 s on 4 vCPUs (AMD EPYC)."]}}